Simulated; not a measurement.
{"material": "amorphous In₂Ti₂O₇ on GaN", "family": "amorphous insulators on GaN and silicon carbide", "design": {"channel": "GaN", "host": "Ti", "guest": "In", "share": 0.5, "nitrogen": 0}, "what": "one periodic stack of amorphous In₂Ti₂O₇ and GaN(0001), with two interfaces", "formula": "Ga120In20Ti20H18N120O79", "method": "Quenched from the melt with the learned potential PET-MAD, and partly relaxed in r²SCAN with the channel's inner planes held. The barriers use this stack's line-up, HSE06 edges for the channel, and dielectric-dependent PBE0 edges for the vibrating glass. The channel is two mirrored halves, whose backs are capped with hydrogen and face each other across a gap.", "check_against_measurements": {"summary": "Barriers for holes were compared with 18 photoemission values from three groups, mostly of simple oxides on GaN. A change of insulator within one group's values was 0.63 eV off, against 1.03 eV for predicting no change, but among the metal oxides alone it was hardly better than predicting no change. Barriers for electrons failed the same check (1.6 eV off, no better than no change), and oxynitrides, the interface's own dipole and the other properties are unchecked.", "properties": {"barrier for holes": {"bar": "missed, with an error in a change of 0.63 eV, where 0.5 was allowed and predicting no change gives 1.03", "least_change_taken_as_resolved": "0.65 eV"}}, "failed": {"barrier for electrons": "an error in a change of 1.63 eV, against a bar of 0.50 and 1.60 for predicting no change"}}, "known_limit": "Against 12 measured cases on GaN and SiC, ten of this method's conduction edges were within about 0.8 eV, as often high as low. MgO's was about 3 eV too low, and that of an oxide of Al and Ti 1.5 eV too high. So a change in the barrier for electrons between insulators was no better than predicting none.", "caveats": ["By our own rule, a cell is partly crystallised if its cations' strongest Bragg peak is over half a perfect crystal's. Glassy ones have 0.15 to 0.4 of it, and some lie between.", "The hybrid's gaps of these glasses can miss those of real films by about 2 eV either way. Silica's is 9.9 eV against a measured 8.9 (Afanas'ev and Stesmans, 2000), and MgO's barriers on GaN are 2.3 eV for holes and 0.1 for electrons, against a measured 1.2 and 2.8 (Supardan and colleagues, 2019)."], "against_photoemission": "This very pair wasn't compared. In the check's TiO₂ on GaN, the insulator's conduction edge over the channel's valence edge is 0.53 eV above one group's measured value, and the barrier for holes is 0.34 eV above one group's measured value. This design may miss by another amount.", "quench_ps": 13.8, "partly_crystallised": false, "strongest_bragg_peak_of_the_cations": 0.452, "barriers_ev": {"electrons": 0.206, "holes": 1.041}, "r2scan_gap_at_one_k_point_ev": 2.314, "largest_force_left_ev_angstrom": 0.045, "structure_from_learned_potential": {"lattice_angstrom": [[9.567, 5.524, 0.0], [-9.567, 5.524, 0.0], [0.0, 0.0, 46.296]], "sites_fractional": [["Ga", 0.9962, 0.498, 0.6048], ["Ga", 0.1644, 0.8357, 0.6042], ["Ga", 0.0007, 0.0038, 0.6058], ["Ga", 0.1667, 0.3338, 0.6065], ["Ga", 0.3317, 0.6682, 0.6032], ["Ga", 0.3303, 0.1661, 0.606], ["Ga", 0.4983, 0.501, 0.6058], ["Ga", 0.6645, 0.8343, 0.6061], ["Ga", 0.4994, 0.004, 0.6054], ["Ga", 0.6654, 0.3322, 0.6066], ["Ga", 0.8287, 0.6664, 0.607], ["Ga", 0.8357, 0.1696, 0.6072], ["N", 0.1631, 0.667, 0.5915], ["N", 0.3304, 0.0005, 0.5913], ["N", 0.166, 0.1676, 0.5914], ["N", 0.3318, 0.5008, 0.5918], ["N", 0.499, 0.8364, 0.592], ["N", 0.4991, 0.3334, 0.5927], ["N", 0.6638, 0.6672, 0.5917], ["N", 0.8321, 0.0017, 0.5928], ["N", 0.6705, 0.1694, 0.5921], ["N", 0.8306, 0.5006, 0.5925], ["N", 0.9958, 0.8335, 0.5925], ["N", 0.0013, 0.3349, 0.5919], ["Ga", 0.1659, 0.6666, 0.5495], ["Ga", 0.3332, 0.0005, 0.5497], ["Ga", 0.1667, 0.1667, 0.5499], ["Ga", 0.333, 0.4993, 0.5498], ["Ga", 0.5007, 0.8344, 0.5498], ["Ga", 0.5, 0.3332, 0.5504], ["Ga", 0.6664, 0.6667, 0.5501], ["Ga", 0.8332, 0.0005, 0.5504], ["Ga", 0.668, 0.1675, 0.5502], ["Ga", 0.8326, 0.5002, 0.5503], ["Ga", 0.9989, 0.8332, 0.5502], ["Ga", 0.0003, 0.3331, 0.5501], ["N", 0.0, 0.5, 0.5361], ["N", 0.1667, 0.8333, 0.5361], ["N", 0.0, 0.0, 0.5361], ["N", 0.1667, 0.3333, 0.5361], ["N", 0.3333, 0.6667, 0.5361], ["N", 0.3333, 0.1667, 0.5361], ["N", 0.5, 0.5, 0.5361], ["N", 0.6667, 0.8333, 0.5361], ["N", 0.5, 0.0, 0.5361], ["N", 0.6667, 0.3333, 0.5361], ["N", 0.8333, 0.6667, 0.5361], ["N", 0.8333, 0.1667, 0.5361], ["Ga", 0.0, 0.5, 0.4939], ["Ga", 0.1667, 0.8333, 0.4939], ["Ga", 0.0, 0.0, 0.4939], ["Ga", 0.1667, 0.3333, 0.4939], ["Ga", 0.3333, 0.6667, 0.4939], ["Ga", 0.3333, 0.1667, 0.4939], ["Ga", 0.5, 0.5, 0.4939], ["Ga", 0.6667, 0.8333, 0.4939], ["Ga", 0.5, 0.0, 0.4939], ["Ga", 0.6667, 0.3333, 0.4939], ["Ga", 0.8333, 0.6667, 0.4939], ["Ga", 0.8333, 0.1667, 0.4939], ["N", 0.1667, 0.6667, 0.48], ["N", 0.3333, 1.0, 0.48], ["N", 0.1667, 0.1667, 0.48], ["N", 0.3333, 0.5, 0.48], ["N", 0.5, 0.8333, 0.48], ["N", 0.5, 0.3333, 0.48], ["N", 0.6667, 0.6667, 0.48], ["N", 0.8333, 1.0, 0.48], ["N", 0.6667, 0.1667, 0.48], ["N", 0.8333, 0.5, 0.48], ["N", 0.0, 0.8333, 0.48], ["N", 1.0, 0.3333, 0.48], ["Ga", 0.1667, 0.6667, 0.4378], ["Ga", 0.3333, 1.0, 0.4378], ["Ga", 0.1667, 0.1667, 0.4378], ["Ga", 0.3333, 0.5, 0.4378], ["Ga", 0.5, 0.8333, 0.4378], ["Ga", 0.5, 0.3333, 0.4378], ["Ga", 0.6667, 0.6667, 0.4378], ["Ga", 0.8333, 1.0, 0.4378], ["Ga", 0.6667, 0.1667, 0.4378], ["Ga", 0.8333, 0.5, 0.4378], ["Ga", 0.0, 0.8333, 0.4378], ["Ga", 1.0, 0.3333, 0.4378], ["N", 0.0, 0.5, 0.4239], ["N", 0.1667, 0.8333, 0.4239], ["N", 0.0, 0.0, 0.4239], ["N", 0.1667, 0.3333, 0.4239], ["N", 0.3333, 0.6667, 0.4239], ["N", 0.3333, 0.1667, 0.4239], ["N", 0.5, 0.5, 0.4239], ["N", 0.6667, 0.8333, 0.4239], ["N", 0.5, 0.0, 0.4239], ["N", 0.6667, 0.3333, 0.4239], ["N", 0.8333, 0.6667, 0.4239], ["N", 0.8333, 0.1667, 0.4239], ["Ga", 0.0, 0.5, 0.3817], ["Ga", 0.1667, 0.8333, 0.3817], ["Ga", 0.0, 0.0, 0.3817], ["Ga", 0.1667, 0.3333, 0.3817], ["Ga", 0.3333, 0.6667, 0.3817], ["Ga", 0.3333, 0.1667, 0.3817], ["Ga", 0.5, 0.5, 0.3817], ["Ga", 0.6667, 0.8333, 0.3817], ["Ga", 0.5, 0.0, 0.3817], ["Ga", 0.6667, 0.3333, 0.3817], ["Ga", 0.8333, 0.6667, 0.3817], ["Ga", 0.8333, 0.1667, 0.3817], ["N", 0.1667, 0.6667, 0.3678], ["N", 0.3333, 1.0, 0.3678], ["N", 0.1667, 0.1667, 0.3678], ["N", 0.3333, 0.5, 0.3678], ["N", 0.5, 0.8333, 0.3678], ["N", 0.5, 0.3333, 0.3678], ["N", 0.6667, 0.6667, 0.3678], ["N", 0.8333, 1.0, 0.3678], ["N", 0.6667, 0.1667, 0.3678], ["N", 0.8333, 0.5, 0.3678], ["N", 0.0, 0.8333, 0.3678], ["N", 1.0, 0.3333, 0.3678], ["H", 0.3333, 1.0, 0.3458], ["H", 0.1667, 0.1667, 0.3458], ["H", 0.3333, 0.5, 0.3458], ["H", 0.5, 0.8333, 0.3458], ["H", 0.6667, 0.6667, 0.3458], ["H", 0.6667, 0.1667, 0.3458], ["H", 0.8333, 0.5, 0.3458], ["H", 0.0, 0.8333, 0.3458], ["H", 1.0, 0.3333, 0.3458], ["Ga", 0.9996, 0.5017, 0.9996], ["Ga", 0.1663, 0.8326, 0.9998], ["Ga", 0.9984, 0.0006, 0.0004], ["Ga", 0.1653, 0.3326, 0.0003], ["Ga", 0.33, 0.6659, 0.0007], ["Ga", 0.3294, 0.1666, 0.9993], ["Ga", 0.4979, 0.4991, 0.9986], ["Ga", 0.6658, 0.8323, 0.0024], ["Ga", 0.4992, 0.0023, 0.0001], ["Ga", 0.6686, 0.3366, 0.9994], ["Ga", 0.8302, 0.665, 0.0], ["Ga", 0.8313, 0.1667, 0.0011], ["N", 0.1637, 0.6672, 0.0146], ["N", 0.3306, 0.0004, 0.0136], ["N", 0.1645, 0.1665, 0.0143], ["N", 0.3305, 0.4992, 0.0137], ["N", 0.4982, 0.8339, 0.0136], ["N", 0.4981, 0.331, 0.0129], ["N", 0.665, 0.665, 0.0145], ["N", 0.833, 0.0014, 0.0147], ["N", 0.6664, 0.1683, 0.0141], ["N", 0.8342, 0.5021, 0.0142], ["N", 0.9987, 0.8332, 0.0131], ["N", 0.9987, 0.334, 0.0135], ["Ga", 0.1659, 0.6667, 0.0562], ["Ga", 0.3328, 0.0001, 0.0557], ["Ga", 0.1667, 0.1667, 0.0561], ["Ga", 0.3333, 0.4999, 0.0558], ["Ga", 0.4995, 0.8335, 0.056], ["Ga", 0.4999, 0.333, 0.0553], ["Ga", 0.6665, 0.6657, 0.0562], ["Ga", 0.8338, 0.0006, 0.0565], ["Ga", 0.6666, 0.1672, 0.056], ["Ga", 0.8337, 0.5003, 0.0559], ["Ga", 0.9999, 0.8331, 0.0556], ["Ga", 0.0001, 0.3338, 0.0559], ["N", 0.0, 0.5, 0.0699], ["N", 0.1667, 0.8333, 0.0699], ["N", 0.0, 0.0, 0.0699], ["N", 0.1667, 0.3333, 0.0699], ["N", 0.3333, 0.6667, 0.0699], ["N", 0.3333, 0.1667, 0.0699], ["N", 0.5, 0.5, 0.0699], ["N", 0.6667, 0.8333, 0.0699], ["N", 0.5, 0.0, 0.0699], ["N", 0.6667, 0.3333, 0.0699], ["N", 0.8333, 0.6667, 0.0699], ["N", 0.8333, 0.1667, 0.0699], ["Ga", 0.0, 0.5, 0.1122], ["Ga", 0.1667, 0.8333, 0.1122], ["Ga", 0.0, 0.0, 0.1122], ["Ga", 0.1667, 0.3333, 0.1122], ["Ga", 0.3333, 0.6667, 0.1122], ["Ga", 0.3333, 0.1667, 0.1122], ["Ga", 0.5, 0.5, 0.1122], ["Ga", 0.6667, 0.8333, 0.1122], ["Ga", 0.5, 0.0, 0.1122], ["Ga", 0.6667, 0.3333, 0.1122], ["Ga", 0.8333, 0.6667, 0.1122], ["Ga", 0.8333, 0.1667, 0.1122], ["N", 0.1667, 0.6667, 0.126], ["N", 0.3333, 1.0, 0.126], ["N", 0.1667, 0.1667, 0.126], ["N", 0.3333, 0.5, 0.126], ["N", 0.5, 0.8333, 0.126], ["N", 0.5, 0.3333, 0.126], ["N", 0.6667, 0.6667, 0.126], ["N", 0.8333, 1.0, 0.126], ["N", 0.6667, 0.1667, 0.126], ["N", 0.8333, 0.5, 0.126], ["N", 0.0, 0.8333, 0.126], ["N", 1.0, 0.3333, 0.126], ["Ga", 0.1667, 0.6667, 0.1683], ["Ga", 0.3333, 1.0, 0.1683], ["Ga", 0.1667, 0.1667, 0.1683], ["Ga", 0.3333, 0.5, 0.1683], ["Ga", 0.5, 0.8333, 0.1683], ["Ga", 0.5, 0.3333, 0.1683], ["Ga", 0.6667, 0.6667, 0.1683], ["Ga", 0.8333, 1.0, 0.1683], ["Ga", 0.6667, 0.1667, 0.1683], ["Ga", 0.8333, 0.5, 0.1683], ["Ga", 0.0, 0.8333, 0.1683], ["Ga", 1.0, 0.3333, 0.1683], ["N", 0.0, 0.5, 0.1821], ["N", 0.1667, 0.8333, 0.1821], ["N", 0.0, 0.0, 0.1821], ["N", 0.1667, 0.3333, 0.1821], ["N", 0.3333, 0.6667, 0.1821], ["N", 0.3333, 0.1667, 0.1821], ["N", 0.5, 0.5, 0.1821], ["N", 0.6667, 0.8333, 0.1821], ["N", 0.5, 0.0, 0.1821], ["N", 0.6667, 0.3333, 0.1821], ["N", 0.8333, 0.6667, 0.1821], ["N", 0.8333, 0.1667, 0.1821], ["Ga", 0.0, 0.5, 0.2244], ["Ga", 0.1667, 0.8333, 0.2244], ["Ga", 0.0, 0.0, 0.2244], ["Ga", 0.1667, 0.3333, 0.2244], ["Ga", 0.3333, 0.6667, 0.2244], ["Ga", 0.3333, 0.1667, 0.2244], ["Ga", 0.5, 0.5, 0.2244], ["Ga", 0.6667, 0.8333, 0.2244], ["Ga", 0.5, 0.0, 0.2244], ["Ga", 0.6667, 0.3333, 0.2244], ["Ga", 0.8333, 0.6667, 0.2244], ["Ga", 0.8333, 0.1667, 0.2244], ["N", 0.1667, 0.6667, 0.2382], ["N", 0.3333, 1.0, 0.2382], ["N", 0.1667, 0.1667, 0.2382], ["N", 0.3333, 0.5, 0.2382], ["N", 0.5, 0.8333, 0.2382], ["N", 0.5, 0.3333, 0.2382], ["N", 0.6667, 0.6667, 0.2382], ["N", 0.8333, 1.0, 0.2382], ["N", 0.6667, 0.1667, 0.2382], ["N", 0.8333, 0.5, 0.2382], ["N", 0.0, 0.8333, 0.2382], ["N", 1.0, 0.3333, 0.2382], ["H", 0.3333, 1.0, 0.2603], ["H", 0.1667, 0.1667, 0.2603], ["H", 0.3333, 0.5, 0.2603], ["H", 0.5, 0.8333, 0.2603], ["H", 0.6667, 0.6667, 0.2603], ["H", 0.6667, 0.1667, 0.2603], ["H", 0.8333, 0.5, 0.2603], ["H", 0.0, 0.8333, 0.2603], ["H", 1.0, 0.3333, 0.2603], ["O", 0.3171, 0.6716, 0.6438], ["Ti", 0.9961, 0.1667, 0.6728], ["O", 0.8211, 0.8477, 0.914], ["O", 0.1734, 0.5129, 0.9134], ["O", 0.1663, 0.1802, 0.6903], ["O", 0.9006, 0.9884, 0.78], ["O", 0.6863, 0.5037, 0.912], ["O", 0.0056, 0.5096, 0.6454], ["O", 0.4735, 0.3226, 0.6862], ["O", 0.1522, 0.6562, 0.6976], ["O", 0.5982, 0.4242, 0.7839], ["O", 0.1574, 0.8344, 0.8609], ["O", 0.8308, 0.2039, 0.758], ["In", 0.9904, 0.828, 0.9354], ["O", 0.6499, 0.951, 0.8025], ["Ti", 0.1815, 0.4018, 0.8225], ["O", 0.6309, 0.1637, 0.6947], ["O", 0.9816, 0.3068, 0.6997], ["In", 0.8271, 0.8399, 0.67], ["O", 0.8695, 0.0245, 0.6917], ["O", 0.4964, 0.1691, 0.9105], ["Ti", 0.1686, 0.1827, 0.9354], ["O", 0.3602, 0.6722, 0.8686], ["O", 0.8268, 0.1535, 0.96], ["Ti", 0.4872, 0.1548, 0.6695], ["Ti", 0.2979, 0.4848, 0.8903], ["In", 0.8228, 0.3227, 0.6745], ["O", 0.2418, 0.8, 0.8], ["O", 0.807, 0.6644, 0.6463], ["O", 0.1658, 0.8316, 0.9589], ["O", 0.157, 0.82, 0.6449], ["In", 0.6411, 0.6484, 0.9358], ["In", 0.0629, 0.6084, 0.7861], ["O", 0.4675, 0.9721, 0.8527], ["In", 0.9203, 0.8044, 0.7803], ["O", 0.1417, 0.2998, 0.9603], ["O", 0.1287, 0.5359, 0.8208], ["Ti", 0.6142, 0.7357, 0.7328], ["O", 0.8357, 0.347, 0.9138], ["In", 0.6587, 0.4991, 0.6725], ["O", 0.9909, 0.8402, 0.6945], ["Ti", 0.4824, 0.1499, 0.8383], ["O", 0.6501, 0.6785, 0.6963], ["In", 0.4614, 0.4881, 0.7842], ["O", 0.6542, 0.1842, 0.825], ["O", 0.4987, 0.0418, 0.643], ["Ti", 0.5285, 0.6539, 0.8469], ["In", 0.9993, 0.3327, 0.9336], ["O", 0.4995, 0.0303, 0.9613], ["Ti", 0.7597, 0.0216, 0.772], ["O", 0.1551, 0.0045, 0.9121], ["Ti", 0.4948, 0.8263, 0.8974], ["O", 0.3247, 0.1625, 0.6459], ["O", 0.9875, 0.9988, 0.9599], ["Ti", 0.1017, 0.1592, 0.7845], ["O", 0.131, 0.9982, 0.7818], ["O", 0.2682, 0.3138, 0.7964], ["O", 0.908, 0.6375, 0.8062], ["O", 0.4528, 0.7712, 0.7053], ["In", 0.4823, 0.6722, 0.6679], ["O", 0.8722, 0.198, 0.6466], ["O", 0.5851, 0.3449, 0.8507], ["O", 0.6671, 0.3335, 0.6469], ["Ti", 0.2836, 0.9619, 0.7805], ["In", 0.4941, 0.3392, 0.8912], ["O", 0.692, 0.8426, 0.9627], ["In", 0.9745, 0.6677, 0.7139], ["O", 0.1019, 0.4948, 0.7513], ["O", 0.8264, 0.6593, 0.9595], ["O", 0.003, 0.009, 0.6459], ["O", 0.6522, 0.9211, 0.7409], ["O", 0.7383, 0.7269, 0.7544], ["In", 0.5031, 0.9769, 0.7166], ["O", 0.4897, 0.6872, 0.9153], ["O", 0.9983, 0.6523, 0.9182], ["Ti", 0.8291, 0.4965, 0.9316], ["O", 0.6682, 0.6565, 0.8285], ["In", 0.2687, 0.7563, 0.8426], ["O", 0.0092, 0.5048, 0.9593], ["O", 0.813, 0.1181, 0.8574], ["O", 0.1886, 0.381, 0.8613], ["O", 0.3339, 0.1467, 0.8621], ["Ti", 0.6546, 0.0309, 0.8381], ["In", 0.2778, 0.5916, 0.7233], ["Ti", 0.1593, 0.6652, 0.6587], ["O", 0.4754, 0.5147, 0.8745], ["O", 0.287, 0.1488, 0.9595], ["In", 0.3359, 0.0069, 0.9345], ["O", 0.8169, 0.4876, 0.697], ["In", 0.1659, 0.992, 0.6732], ["O", 0.983, 0.1388, 0.9157], ["Ti", 0.8108, 0.988, 0.9399], ["O", 0.1731, 0.3151, 0.6455], ["O", 0.3815, 0.9638, 0.7505], ["Ti", 0.1829, 0.6685, 0.9356], ["Ti", 0.3145, 0.3311, 0.6727], ["O", 0.3942, 0.101, 0.8043], ["O", 0.3309, 0.8249, 0.913], ["O", 0.3507, 0.0165, 0.6918], ["Ti", 0.1655, 0.9919, 0.8704], ["O", 0.0162, 0.9878, 0.8553], ["O", 0.7093, 0.3558, 0.9607], ["Ti", 0.9933, 0.305, 0.7394], ["O", 0.3264, 0.4847, 0.6924], ["O", 0.6667, 0.9858, 0.915], ["In", 0.8577, 0.9853, 0.8775], ["O", 0.4448, 0.6021, 0.7498], ["O", 0.3891, 0.5658, 0.8179], ["In", 0.6597, 0.1735, 0.9341], ["O", 0.4915, 0.5002, 0.9604], ["O", 0.2967, 0.673, 0.9623], ["O", 0.0364, 0.7325, 0.7549], ["O", 0.2934, 0.3217, 0.9103], ["O", 0.4843, 0.4995, 0.6457], ["O", 0.6226, 0.842, 0.8634], ["In", 0.7104, 0.4924, 0.8207], ["O", 0.0958, 0.2272, 0.7487], ["O", 0.6548, 0.8283, 0.6456], ["O", 0.0284, 0.2425, 0.808]]}, "structure_after_r2scan": {"lattice_angstrom": [[9.567, 5.524, 0.0], [-9.567, 5.524, 0.0], [0.0, 0.0, 46.296]], "sites_fractional": [["Ga", 0.9973, 0.4971, 0.6049], ["Ga", 0.1656, 0.8346, 0.6044], ["Ga", 0.002, 0.0026, 0.6059], ["Ga", 0.1678, 0.3325, 0.6066], ["Ga", 0.3333, 0.6672, 0.6033], ["Ga", 0.3318, 0.1654, 0.606], ["Ga", 0.4996, 0.4998, 0.6058], ["Ga", 0.6658, 0.8335, 0.6063], ["Ga", 0.5006, 0.0033, 0.6054], ["Ga", 0.6668, 0.3314, 0.6066], ["Ga", 0.8297, 0.6654, 0.6069], ["Ga", 0.8371, 0.1686, 0.6073], ["N", 0.1646, 0.6661, 0.5917], ["N", 0.3316, 0.9997, 0.5915], ["N", 0.1673, 0.1668, 0.5916], ["N", 0.333, 0.4998, 0.592], ["N", 0.5002, 0.8357, 0.5922], ["N", 0.5004, 0.3325, 0.5927], ["N", 0.6649, 0.6665, 0.5919], ["N", 0.8335, 0.0008, 0.5929], ["N", 0.6718, 0.1687, 0.5923], ["N", 0.832, 0.5, 0.5926], ["N", 0.9972, 0.8325, 0.5926], ["N", 0.0026, 0.3341, 0.5921], ["Ga", 0.166, 0.6665, 0.5495], ["Ga", 0.3332, 0.0004, 0.5497], ["Ga", 0.1669, 0.1667, 0.55], ["Ga", 0.3331, 0.4991, 0.5499], ["Ga", 0.5008, 0.8343, 0.5499], ["Ga", 0.5001, 0.3331, 0.5504], ["Ga", 0.6665, 0.6667, 0.5501], ["Ga", 0.8334, 0.0005, 0.5505], ["Ga", 0.6682, 0.1675, 0.5503], ["Ga", 0.8327, 0.5001, 0.5503], ["Ga", 0.999, 0.8332, 0.5502], ["Ga", 0.0005, 0.333, 0.5501], ["N", 0.0, 0.5, 0.5361], ["N", 0.1667, 0.8333, 0.5361], ["N", 0.0, 0.0, 0.5361], ["N", 0.1667, 0.3333, 0.5361], ["N", 0.3333, 0.6667, 0.5361], ["N", 0.3333, 0.1667, 0.5361], ["N", 0.5, 0.5, 0.5361], ["N", 0.6667, 0.8333, 0.5361], ["N", 0.5, 0.0, 0.5361], ["N", 0.6667, 0.3333, 0.5361], ["N", 0.8333, 0.6667, 0.5361], ["N", 0.8333, 0.1667, 0.5361], ["Ga", 0.0, 0.5, 0.4939], ["Ga", 0.1667, 0.8333, 0.4939], ["Ga", 0.0, 0.0, 0.4939], ["Ga", 0.1667, 0.3333, 0.4939], ["Ga", 0.3333, 0.6667, 0.4939], ["Ga", 0.3333, 0.1667, 0.4939], ["Ga", 0.5, 0.5, 0.4939], ["Ga", 0.6667, 0.8333, 0.4939], ["Ga", 0.5, 0.0, 0.4939], ["Ga", 0.6667, 0.3333, 0.4939], ["Ga", 0.8333, 0.6667, 0.4939], ["Ga", 0.8333, 0.1667, 0.4939], ["N", 0.1667, 0.6667, 0.48], ["N", 0.3333, 1.0, 0.48], ["N", 0.1667, 0.1667, 0.48], ["N", 0.3333, 0.5, 0.48], ["N", 0.5, 0.8333, 0.48], ["N", 0.5, 0.3333, 0.48], ["N", 0.6667, 0.6667, 0.48], ["N", 0.8333, 1.0, 0.48], ["N", 0.6667, 0.1667, 0.48], ["N", 0.8333, 0.5, 0.48], ["N", 0.0, 0.8333, 0.48], ["N", 1.0, 0.3333, 0.48], ["Ga", 0.1667, 0.6667, 0.4378], ["Ga", 0.3333, 1.0, 0.4378], ["Ga", 0.1667, 0.1667, 0.4378], ["Ga", 0.3333, 0.5, 0.4378], ["Ga", 0.5, 0.8333, 0.4378], ["Ga", 0.5, 0.3333, 0.4378], ["Ga", 0.6667, 0.6667, 0.4378], ["Ga", 0.8333, 1.0, 0.4378], ["Ga", 0.6667, 0.1667, 0.4378], ["Ga", 0.8333, 0.5, 0.4378], ["Ga", 0.0, 0.8333, 0.4378], ["Ga", 1.0, 0.3333, 0.4378], ["N", 0.0, 0.5, 0.4239], ["N", 0.1667, 0.8333, 0.4239], ["N", 0.0, 0.0, 0.4239], ["N", 0.1667, 0.3333, 0.4239], ["N", 0.3333, 0.6667, 0.4239], ["N", 0.3333, 0.1667, 0.4239], ["N", 0.5, 0.5, 0.4239], ["N", 0.6667, 0.8333, 0.4239], ["N", 0.5, 0.0, 0.4239], ["N", 0.6667, 0.3333, 0.4239], ["N", 0.8333, 0.6667, 0.4239], ["N", 0.8333, 0.1667, 0.4239], ["Ga", 0.0, 0.5, 0.3817], ["Ga", 0.1667, 0.8333, 0.3817], ["Ga", 0.0, 0.0, 0.3817], ["Ga", 0.1667, 0.3333, 0.3817], ["Ga", 0.3333, 0.6667, 0.3817], ["Ga", 0.3333, 0.1667, 0.3817], ["Ga", 0.5, 0.5, 0.3817], ["Ga", 0.6667, 0.8333, 0.3817], ["Ga", 0.5, 0.0, 0.3817], ["Ga", 0.6667, 0.3333, 0.3817], ["Ga", 0.8333, 0.6667, 0.3817], ["Ga", 0.8333, 0.1667, 0.3817], ["N", 0.1667, 0.6667, 0.3678], ["N", 0.3333, 1.0, 0.3678], ["N", 0.1667, 0.1667, 0.3678], ["N", 0.3333, 0.5, 0.3678], ["N", 0.5, 0.8333, 0.3678], ["N", 0.5, 0.3333, 0.3678], ["N", 0.6667, 0.6667, 0.3678], ["N", 0.8333, 1.0, 0.3678], ["N", 0.6667, 0.1667, 0.3678], ["N", 0.8333, 0.5, 0.3678], ["N", 0.0, 0.8333, 0.3678], ["N", 1.0, 0.3333, 0.3678], ["H", 0.3333, 1.0, 0.3458], ["H", 0.1667, 0.1667, 0.3458], ["H", 0.3333, 0.5, 0.3458], ["H", 0.5, 0.8333, 0.3458], ["H", 0.6667, 0.6667, 0.3458], ["H", 0.6667, 0.1667, 0.3458], ["H", 0.8333, 0.5, 0.3458], ["H", 0.0, 0.8333, 0.3458], ["H", 1.0, 0.3333, 0.3458], ["Ga", 0.0016, 0.5014, 0.9995], ["Ga", 0.1683, 0.8324, 0.9999], ["Ga", 0.0005, 0.0004, 0.0004], ["Ga", 0.1669, 0.3321, 0.0004], ["Ga", 0.3315, 0.6658, 0.0009], ["Ga", 0.3314, 0.1666, 0.9995], ["Ga", 0.4998, 0.4991, 0.9988], ["Ga", 0.6678, 0.832, 0.0023], ["Ga", 0.5012, 0.0025, 0.0004], ["Ga", 0.6708, 0.3366, 0.9994], ["Ga", 0.8323, 0.6649, 0.0002], ["Ga", 0.8333, 0.1664, 0.0011], ["N", 0.1654, 0.6671, 0.0146], ["N", 0.3325, 0.0003, 0.0136], ["N", 0.1663, 0.1664, 0.0143], ["N", 0.3322, 0.4989, 0.0136], ["N", 0.5003, 0.8338, 0.0136], ["N", 0.5003, 0.331, 0.0129], ["N", 0.667, 0.665, 0.0144], ["N", 0.8349, 0.0012, 0.0146], ["N", 0.6687, 0.1685, 0.0141], ["N", 0.8364, 0.502, 0.0142], ["N", 0.0008, 0.8332, 0.0132], ["N", 0.0005, 0.3338, 0.0134], ["Ga", 0.166, 0.6667, 0.0562], ["Ga", 0.333, 0.0002, 0.0558], ["Ga", 0.1669, 0.1667, 0.0562], ["Ga", 0.3334, 0.4998, 0.0558], ["Ga", 0.4998, 0.8335, 0.056], ["Ga", 0.5001, 0.3329, 0.0554], ["Ga", 0.6667, 0.6657, 0.0562], ["Ga", 0.834, 0.0006, 0.0565], ["Ga", 0.667, 0.1673, 0.056], ["Ga", 0.8339, 0.5003, 0.056], ["Ga", 0.0001, 0.833, 0.0557], ["Ga", 0.0003, 0.3339, 0.0559], ["N", 0.0, 0.5, 0.0699], ["N", 0.1667, 0.8333, 0.0699], ["N", 0.0, 0.0, 0.0699], ["N", 0.1667, 0.3333, 0.0699], ["N", 0.3333, 0.6667, 0.0699], ["N", 0.3333, 0.1667, 0.0699], ["N", 0.5, 0.5, 0.0699], ["N", 0.6667, 0.8333, 0.0699], ["N", 0.5, 0.0, 0.0699], ["N", 0.6667, 0.3333, 0.0699], ["N", 0.8333, 0.6667, 0.0699], ["N", 0.8333, 0.1667, 0.0699], ["Ga", 0.0, 0.5, 0.1122], ["Ga", 0.1667, 0.8333, 0.1122], ["Ga", 0.0, 0.0, 0.1122], ["Ga", 0.1667, 0.3333, 0.1122], ["Ga", 0.3333, 0.6667, 0.1122], ["Ga", 0.3333, 0.1667, 0.1122], ["Ga", 0.5, 0.5, 0.1122], ["Ga", 0.6667, 0.8333, 0.1122], ["Ga", 0.5, 0.0, 0.1122], ["Ga", 0.6667, 0.3333, 0.1122], ["Ga", 0.8333, 0.6667, 0.1122], ["Ga", 0.8333, 0.1667, 0.1122], ["N", 0.1667, 0.6667, 0.126], ["N", 0.3333, 1.0, 0.126], ["N", 0.1667, 0.1667, 0.126], ["N", 0.3333, 0.5, 0.126], ["N", 0.5, 0.8333, 0.126], ["N", 0.5, 0.3333, 0.126], ["N", 0.6667, 0.6667, 0.126], ["N", 0.8333, 1.0, 0.126], ["N", 0.6667, 0.1667, 0.126], ["N", 0.8333, 0.5, 0.126], ["N", 0.0, 0.8333, 0.126], ["N", 1.0, 0.3333, 0.126], ["Ga", 0.1667, 0.6667, 0.1683], ["Ga", 0.3333, 1.0, 0.1683], ["Ga", 0.1667, 0.1667, 0.1683], ["Ga", 0.3333, 0.5, 0.1683], ["Ga", 0.5, 0.8333, 0.1683], ["Ga", 0.5, 0.3333, 0.1683], ["Ga", 0.6667, 0.6667, 0.1683], ["Ga", 0.8333, 1.0, 0.1683], ["Ga", 0.6667, 0.1667, 0.1683], ["Ga", 0.8333, 0.5, 0.1683], ["Ga", 0.0, 0.8333, 0.1683], ["Ga", 1.0, 0.3333, 0.1683], ["N", 0.0, 0.5, 0.1821], ["N", 0.1667, 0.8333, 0.1821], ["N", 0.0, 0.0, 0.1821], ["N", 0.1667, 0.3333, 0.1821], ["N", 0.3333, 0.6667, 0.1821], ["N", 0.3333, 0.1667, 0.1821], ["N", 0.5, 0.5, 0.1821], ["N", 0.6667, 0.8333, 0.1821], ["N", 0.5, 0.0, 0.1821], ["N", 0.6667, 0.3333, 0.1821], ["N", 0.8333, 0.6667, 0.1821], ["N", 0.8333, 0.1667, 0.1821], ["Ga", 0.0, 0.5, 0.2244], ["Ga", 0.1667, 0.8333, 0.2244], ["Ga", 0.0, 0.0, 0.2244], ["Ga", 0.1667, 0.3333, 0.2244], ["Ga", 0.3333, 0.6667, 0.2244], ["Ga", 0.3333, 0.1667, 0.2244], ["Ga", 0.5, 0.5, 0.2244], ["Ga", 0.6667, 0.8333, 0.2244], ["Ga", 0.5, 0.0, 0.2244], ["Ga", 0.6667, 0.3333, 0.2244], ["Ga", 0.8333, 0.6667, 0.2244], ["Ga", 0.8333, 0.1667, 0.2244], ["N", 0.1667, 0.6667, 0.2382], ["N", 0.3333, 1.0, 0.2382], ["N", 0.1667, 0.1667, 0.2382], ["N", 0.3333, 0.5, 0.2382], ["N", 0.5, 0.8333, 0.2382], ["N", 0.5, 0.3333, 0.2382], ["N", 0.6667, 0.6667, 0.2382], ["N", 0.8333, 1.0, 0.2382], ["N", 0.6667, 0.1667, 0.2382], ["N", 0.8333, 0.5, 0.2382], ["N", 0.0, 0.8333, 0.2382], ["N", 1.0, 0.3333, 0.2382], ["H", 0.3333, 1.0, 0.2603], ["H", 0.1667, 0.1667, 0.2603], ["H", 0.3333, 0.5, 0.2603], ["H", 0.5, 0.8333, 0.2603], ["H", 0.6667, 0.6667, 0.2603], ["H", 0.6667, 0.1667, 0.2603], ["H", 0.8333, 0.5, 0.2603], ["H", 0.0, 0.8333, 0.2603], ["H", 1.0, 0.3333, 0.2603], ["O", 0.3193, 0.6681, 0.644], ["Ti", 0.9997, 0.1653, 0.673], ["O", 0.8279, 0.8467, 0.9141], ["O", 0.1798, 0.5127, 0.9131], ["O", 0.1699, 0.1772, 0.6902], ["O", 0.9149, 0.9912, 0.7804], ["O", 0.6922, 0.5023, 0.9125], ["O", 0.0074, 0.5071, 0.6456], ["O", 0.4768, 0.3204, 0.6866], ["O", 0.1559, 0.6523, 0.6977], ["O", 0.6231, 0.4343, 0.7848], ["O", 0.1705, 0.8379, 0.8616], ["O", 0.8408, 0.2011, 0.7593], ["In", 0.9965, 0.8276, 0.9354], ["O", 0.6629, 0.9485, 0.8034], ["Ti", 0.2017, 0.4077, 0.8221], ["O", 0.6359, 0.1637, 0.6946], ["O", 0.9864, 0.3051, 0.7001], ["In", 0.8314, 0.8379, 0.6701], ["O", 0.8749, 0.023, 0.6921], ["O", 0.5023, 0.168, 0.9108], ["Ti", 0.1749, 0.1827, 0.9355], ["O", 0.3717, 0.6749, 0.8687], ["O", 0.8323, 0.152, 0.96], ["Ti", 0.491, 0.1533, 0.6696], ["Ti", 0.3094, 0.4892, 0.8906], ["In", 0.8278, 0.322, 0.6744], ["O", 0.2544, 0.8074, 0.8001], ["O", 0.8104, 0.6623, 0.6464], ["O", 0.1708, 0.8302, 0.9589], ["O", 0.1609, 0.8182, 0.6451], ["In", 0.6471, 0.6471, 0.9359], ["In", 0.0775, 0.6146, 0.7861], ["O", 0.4802, 0.9763, 0.8525], ["In", 0.9319, 0.8063, 0.7803], ["O", 0.1453, 0.2987, 0.9603], ["O", 0.151, 0.5429, 0.8196], ["Ti", 0.6202, 0.7349, 0.7332], ["O", 0.8414, 0.3458, 0.9141], ["In", 0.6624, 0.4971, 0.6726], ["O", 0.9951, 0.8378, 0.6948], ["Ti", 0.4975, 0.1545, 0.8386], ["O", 0.6557, 0.6771, 0.6968], ["In", 0.4807, 0.4903, 0.7837], ["O", 0.6696, 0.1873, 0.8251], ["O", 0.5002, 0.0384, 0.6433], ["Ti", 0.5454, 0.6569, 0.8477], ["In", 0.0059, 0.3322, 0.933], ["O", 0.5041, 0.0288, 0.9615], ["Ti", 0.7698, 0.018, 0.7722], ["O", 0.1618, 0.0053, 0.9121], ["Ti", 0.5015, 0.8252, 0.8981], ["O", 0.3287, 0.1618, 0.646], ["O", 0.9928, 0.9976, 0.96], ["Ti", 0.1174, 0.164, 0.7841], ["O", 0.1457, 0.0025, 0.7812], ["O", 0.2851, 0.3183, 0.7955], ["O", 0.9249, 0.6435, 0.8071], ["O", 0.4591, 0.7689, 0.7057], ["In", 0.486, 0.6695, 0.6681], ["O", 0.8743, 0.1944, 0.6468], ["O", 0.6017, 0.3471, 0.8519], ["O", 0.6692, 0.3314, 0.647], ["Ti", 0.3, 0.9705, 0.7807], ["In", 0.5017, 0.3386, 0.8915], ["O", 0.6981, 0.8409, 0.9627], ["In", 0.9784, 0.6642, 0.7138], ["O", 0.1085, 0.4939, 0.7516], ["O", 0.8323, 0.6585, 0.9597], ["O", 0.0066, 0.0067, 0.646], ["O", 0.6589, 0.9204, 0.7411], ["O", 0.7432, 0.7302, 0.7561], ["In", 0.511, 0.9756, 0.7161], ["O", 0.4916, 0.6829, 0.9159], ["O", 0.0042, 0.6514, 0.9185], ["Ti", 0.8351, 0.4954, 0.932], ["O", 0.6918, 0.663, 0.8319], ["In", 0.2829, 0.7618, 0.8425], ["O", 0.0148, 0.5045, 0.9593], ["O", 0.8252, 0.1191, 0.8582], ["O", 0.2044, 0.3866, 0.8609], ["O", 0.3466, 0.1495, 0.8622], ["Ti", 0.6683, 0.0339, 0.8383], ["In", 0.2835, 0.5885, 0.7234], ["Ti", 0.1621, 0.6625, 0.6588], ["O", 0.4871, 0.5165, 0.8754], ["O", 0.2916, 0.148, 0.9596], ["In", 0.3411, 0.0056, 0.9347], ["O", 0.8193, 0.4841, 0.6974], ["In", 0.17, 0.9892, 0.6733], ["O", 0.9886, 0.1367, 0.9157], ["Ti", 0.8171, 0.9875, 0.9401], ["O", 0.1751, 0.3136, 0.6457], ["O", 0.3967, 0.9692, 0.7509], ["Ti", 0.1878, 0.6669, 0.9357], ["Ti", 0.3183, 0.3282, 0.6727], ["O", 0.4092, 0.1101, 0.8046], ["O", 0.3376, 0.8238, 0.9133], ["O", 0.3557, 0.0155, 0.6923], ["Ti", 0.1769, 0.9954, 0.8705], ["O", 0.0282, 0.9912, 0.8549], ["O", 0.7144, 0.354, 0.9609], ["Ti", 0.0006, 0.304, 0.7398], ["O", 0.3304, 0.4822, 0.6923], ["O", 0.6716, 0.9838, 0.9154], ["In", 0.8675, 0.9825, 0.8775], ["O", 0.4517, 0.6002, 0.7499], ["O", 0.4113, 0.5678, 0.818], ["In", 0.6652, 0.172, 0.9343], ["O", 0.4972, 0.4988, 0.9605], ["O", 0.3007, 0.6702, 0.9624], ["O", 0.0415, 0.7306, 0.7546], ["O", 0.2993, 0.322, 0.9105], ["O", 0.4877, 0.4966, 0.6459], ["O", 0.6333, 0.8435, 0.8645], ["In", 0.7295, 0.4979, 0.8226], ["O", 0.1087, 0.2316, 0.7484], ["O", 0.658, 0.8259, 0.6459], ["O", 0.0474, 0.2467, 0.8085]]}, "definitions": "The barrier for holes is the channel's valence edge less the insulator's, and that for electrons is the insulator's conduction edge less the channel's. By our own rule, the glass's valence edge passes over one filled level for every 20 anions, which in oxides usually puts it 0.2 to 0.7 eV under the highest, and with nitrogen can put it further. Its conduction edge passes over up to as many empty levels that are spread over fewer than ten atoms.", "run_times": ["r²SCAN and HSE06 on the channel's crystal (4 atoms): 11 s on 16 vCPUs (Intel Xeon).", "melt, quench and vibrations of the glass with PET-MAD, 6 runs (110 atoms): 2,303 to 4,123 s each on 4 vCPUs (AMD EPYC).", "r²SCAN relaxation of the glass in the DFT code, 6 runs (110 atoms): 194 to 642 s each on 16 vCPUs (AMD EPYC).", "levels of the glass in the DFT code, once with HSE06 and twice with dielectric-dependent PBE0, 6 runs (110 atoms): 297 to 494 s each on 16 vCPUs (AMD EPYC).", "melt and quench of the insulator on the channel with PET-MAD, 10 runs (287 atoms): 981 to 1,920 s each on 16 vCPUs (AMD EPYC, Intel Xeon).", "r²SCAN relaxation of the stack in the DFT code, 10 runs (377 atoms): 489 to 1,010 s each on 16 vCPUs (Intel Xeon)."]}